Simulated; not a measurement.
{"formula": "Ca2AgPuO6", "space_group": "C2/m", "property": "Bader charges", "method": {"name": "r²SCAN+U (U = 1 eV on Pu), with Bader's analysis of the density", "program": "our DFT code", "known_error": "In our tests on over 100 crystals, our DFT code's and VASP's mean charges of an element differed by 0.01 e in the median, and by about 0.3 e at most, in perchlorates, where our DFT code's match a calculation with all the electrons."}, "notes": ["Sites are numbered by element in the order of the structure's list, and are given only where an element's atoms differ by 0.05 e or more.", "A Bader charge is not an oxidation state: in a salt it's usually smaller, and in an alloy it also counts how the atoms share the space.", "Our own script averages the atoms' charges, and gives any maximum of the density on a bond between two like atoms of a non-metal or metalloid to those atoms.", "The values leave out spin–orbit coupling.", "The remaining notes are on the crystal's structure and ground state.", "r²SCAN+U can choose the wrong magnetic order, or give one to a crystal that really has none."], "caution": "The crystal's structure or ground state is in some doubt; see the notes after the results.", "structure": {"cell": {"a": 10.488, "b": 5.754, "c": 5.685, "beta": 122.27}, "sites": [["Ag", "2a", 0, 0, 0], ["Ca", "4i", 0.2503, 0, 0.7042], ["Pu", "2d", 0, 0.5, 0.5], ["O", "4i", 0.3042, 0, 0.1521], ["O", "8j", 0.0838, 0.2581, 0.3534]], "relaxed_in": "r²SCAN+U (U = 1 eV on Pu)", "starting_structure": "a calculated one from the Alexandria database"}, "values": {"mean_charges_e": {"Ag": 0.77, "Ca": 1.62, "Pu": 2.69, "O": -1.12}, "charges_of_unlike_sites_e": {"O1": -1.07, "O2": -1.14}, "mean_basin_volumes_Å3": {"Ag": 18.5, "Ca": 12.8, "Pu": 13.2, "O": 14.6}}, "ground_state": {"method": "r²SCAN+U", "program": "our DFT code", "energy_above_hull_meV_per_atom": 101, "magnetic_order": "antiferromagnetic"}, "notes_on_the_results": {"notes": ["The remaining notes are on the crystal's structure and ground state.", "The ground state's moments on plutonium are the spins alone, without the orbital moments that spin–orbit coupling brings. The real moments on plutonium, and their order, may be quite different, or they may vanish."]}, "run_times": {"this_property": ["Our DFT code, r²SCAN+U single point with Bader charges (20 atoms, 160 k-points, spin-polarised): 2.1 min on 16 vCPUs (Intel Xeon)."]}}